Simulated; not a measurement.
{"formula": "Rb2AuI", "space_group": "R-3m", "property": "electric field gradients and quadrupole couplings", "method": {"name": "r²SCAN+rVV10", "program": "dft", "known_error": "These runs use's own PAW data, which differ from the ground state's."}, "notes": ["The gradients are for atoms at rest. Vzz is the tensor's principal value of largest size. A coupling is the size of eQVzz/h, for the isotope's tabulated quadrupole moment Q (Stone, IAEA, INDC(NDS)-0833, 2021).", "Spin–orbit coupling is left out, which can move the gradients at and beside Au and I. In our tests it moved some heavy elements' by next to nothing, and Bi's in Bi₂Se₃ by over half.", "The remaining notes are on the crystal's structure and ground state.", "In our tests on compounds of Rh, Ir, Pd, Pt or Au with oxygen or a halogen, the gap in r²SCAN+rVV10 was typically 30 to 50% narrower than HSE06's, which may itself be too wide.", "With spin–orbit coupling a gap in r²SCAN+rVV10 is usually too narrow, so it needn't be nearer the real one than the gap without."], "structure": {"cell": {"a": 5.006, "c": 24.561}, "sites": [["Rb", "6c", 0, 0, 0.2551], ["Au", "3a", 0, 0, 0], ["I", "3b", 0, 0, 0.5]], "relaxed_in": "r²SCAN+rVV10", "starting_structure": "a calculated one from the Alexandria database"}, "values": {"sites": {"Rb": {"Vzz_1e21_V_per_m2": 0.0}, "Au": {"Vzz_1e21_V_per_m2": -1.32, "asymmetry": 0.0, "Vzz_axis": "along c", "isotope": "197Au", "quadrupole_coupling_size_MHz": 17.4, "highest_NQR_line_MHz": 8.7}, "I": {"Vzz_1e21_V_per_m2": 2.72, "asymmetry": 0.0, "isotope": "127I", "quadrupole_coupling_size_MHz": 45.2, "highest_NQR_line_MHz": 13.6}}}, "ground_state": {"method": "r²SCAN+rVV10", "program": "dft", "energy_above_hull_meV_per_atom": 63, "magnetic_order": "none"}, "notes_on_the_results": {"notes": ["By Löwdin's projections in the DFT code, Au's d orbitals hold 9.97 electrons, and dxy + dx²−y² − (dxz + dyz)/2 − dz² is 0.00, with z along the axis of Vzz. These counts move charge from anions to cations, so they compare only between sites with like neighbours, and to about 0.03 electron. A positive imbalance makes Vzz more positive, but uneven p orbitals, which aren't counted, often outweigh it.", "At Rb, Vzz is under 0.005 in size, and is counted as zero.", "The gradient at Au is less sure than the known error says. Those of linear gold(I) were 11 to 38% too small, and those of square-planar gold(III) up to 1.9 mm/s off, most of all where the measured one is near zero."]}, "run_times": {"this_property": ["r²SCAN+rVV10 single point with electric field gradients (4 atoms, 256 k-points): 14 s on 4 vCPUs (Intel Xeon).", "r²SCAN+rVV10 single point (4 atoms, 256 k-points): 16 s on 4 vCPUs (Intel Xeon).", "Together these used 2.0 vCPU-minutes."]}}